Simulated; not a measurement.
{"formula": "C6H16CaN14O10", "space_group": "P-1", "property": "orbital make-up of the electronic states", "method": {"name": "r²SCAN+rVV10, with Löwdin's projections of the states", "program": "our DFT code", "known_error": "In our tests on 61 crystals, our DFT code and VASP agreed within 0.05 eV on a centre and 1 point on a share nine times in ten, but another choice of orbitals often changes a share by 10 to 60% of itself, and typically moves a centre by 0.1 eV, or by 0.3 for an early metal's d and 0.7 for a metal's p."}, "notes": ["Our DFT code projects the states on free atoms' orbitals, made orthogonal by Löwdin's method, and our own script averages over energy, so counts and shares are approximate.", "A shell's centre is the mean energy of the middle 80% of its filled states, over all its element's atoms, and its marks are the means around their 10% and 90% points. Its count includes its share of the bonds, so a formally empty shell has one too.", "Energies are from the valence-band top, and states are counted down to −12 eV. A shell may have gaps between its marks, so its centre is a mean and needn't be a level. Weight in a distant band can pull a mark far out, and the centre too.", "The shares of the highest filled and the lowest empty state are means over any states that are degenerate with them. Those within 0.3 eV can differ, since a flatter band nearby can outweigh that state.", "The rest of the states lies in shells that aren't named, such as most elements' outer s, or in no orbital, as between the atoms. Most metals' empty p shells aren't projected on, so their neighbours' counts and shares take in part of that weight.", "The empty d shell of Ca is projected on for the shares, and not for the counts.", "The d shell of Ca is wide enough to take in part of the neighbours' states, so its weight in the filled states can be too high."], "caution": "Some of these results are doubtful; see the notes after them.", "structure": {"cell": {"a": 5.561, "b": 9.204, "c": 10.007, "alpha": 102.26, "beta": 97.89, "gamma": 104.74}, "sites": [["Ca", "1a", 0, 0, 0], ["C", "2i", 0.0198, 0.3455, 0.6702], ["C", "2i", 0.2688, 0.3887, 0.7539], ["C", "2i", 0.3267, 0.8084, 0.4503], ["O", "2i", 0.0525, 0.7608, 0.0065], ["O", "2i", 0.1104, 0.8063, 0.3683], ["O", "2i", 0.1172, 0.2684, 0.3935], ["O", "2i", 0.186, 0.9762, 0.7994], ["O", "2i", 0.411, 0.1356, 0.1302], ["N", "2i", 0.1073, 0.5693, 0.3803], ["N", "2i", 0.3302, 0.6689, 0.4592], ["N", "2i", 0.3666, 0.4876, 0.1275], ["N", "2i", 0.3735, 0.282, 0.7879], ["N", "2i", 0.3986, 0.637, 0.1378], ["N", "2i", 0.4277, 0.5327, 0.8051], ["N", "2i", 0.48, 0.0613, 0.487], ["H", "2i", 0.0918, 0.3321, 0.0409], ["H", "2i", 0.0674, 0.8946, 0.7196], ["H", "2i", 0.0986, 0.3667, 0.3774], ["H", "2i", 0.1835, 0.722, 0.0507], ["H", "2i", 0.2384, 0.0759, 0.7745], ["H", "2i", 0.2984, 0.2847, 0.4176], ["H", "2i", 0.4888, 0.2483, 0.1595], ["H", "2i", 0.4509, 0.9088, 0.8462]], "relaxed_in": "r²SCAN+rVV10", "starting_structure": "a measured one from the Crystallography Open Database"}, "values": {"filled_shells": {"C 2p": {"electrons_per_atom": 1.9, "centre_eV": -5.93, "lower_mark_eV": -10.4, "upper_mark_eV": -1.1}, "O 2p": {"electrons_per_atom": 4.9, "centre_eV": -3.93, "lower_mark_eV": -7.6, "upper_mark_eV": -1.2}, "N 2p": {"electrons_per_atom": 3.3, "centre_eV": -4.0, "lower_mark_eV": -9.5, "upper_mark_eV": -1.1}, "H 1s": {"electrons_per_atom": 0.4, "centre_eV": -6.75, "lower_mark_eV": -7.8, "upper_mark_eV": -4.0}}, "shares_within_0.3_eV_of_the_valence_band_top_percent": {"N 2p": 65, "C 2p": 31, "O 2p": 3, "the rest": 1}, "shares_within_0.3_eV_of_the_conduction_band_bottom_percent": {"N 2p": 77, "C 2p": 14, "O 2p": 7, "the rest": 2}, "shares_of_the_highest_filled_state_percent": {"N 2p": 65, "C 2p": 33, "O 2p": 2, "the rest": 1}, "shares_of_the_lowest_empty_state_percent": {"N 2p": 76, "C 2p": 15, "O 2p": 7, "the rest": 2}}, "ground_state": {"method": "r²SCAN+rVV10", "program": "our DFT code", "energy_above_hull_meV_per_atom": 262, "magnetic_order": "none"}, "notes_on_the_results": {"notes": ["What a shell has below the lowest energy that is counted, as in the 2s bands of N, O and F, is left out, so its count can be short. That limit may run through a band here, so the marks and centres of C 2p may depend on it.", "The remaining notes are on the crystal's structure and ground state.", "In our tests on crystals of molecules, so narrow a gap in r²SCAN+rVV10 was typically 25 to 40% narrower than HSE06's, which may itself be too narrow."]}, "run_times": {"this_property": ["Our DFT code, r²SCAN+rVV10 single point with density of states, 2 runs (47 atoms, 45 k-points, 462-point k-mesh for the density of states): 99 s to 1.7 min each on 16 vCPUs (AMD EPYC).", "Of these, the runs added for the analysis of the shells (methods run: r²SCAN+rVV10) used 26 vCPU-minutes.", "Of these, the runs added for the analysis of the band edges (methods run: r²SCAN+rVV10) used 27 vCPU-minutes.", "A calculation may also rest on runs that weren't added for it."]}}